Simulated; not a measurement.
{"formula": "Sr4CaO5", "space_group": "I4/m", "property": "point defect", "of": {"defect": "Cr on Ca's site"}, "method": {"name": "r²SCAN supercell at one k-point, searched from several starting structures in PBEsol, corrected for its size, and set against HSE06's band edges", "program": "VASP 6.6.1, with our DFT code for the band edges and the permittivity, and pydefect 0.10.1 for the correction", "known_error": "Twenty-nine levels of Ti to Cu, nearly all in tetrahedral semiconductors, were 0.2 eV from measured ones on average, but both in gaps of over 3.5 eV were 0.8 too high; formation energies were 0.5 eV off for Schottky and Frenkel pairs, nearly all in halides, and a like calculation of neutral oxygen vacancies was 0.8 eV off."}, "notes": ["Charges from +4 to 0 were calculated, in a supercell of 50 atoms whose images lie 9.5 Å apart. There, at one mean-value k-point, away from Γ, VASP relaxed 34 defect structures with PBEsol, and then, with r²SCAN, the best at each charge that the defect held. A relaxation stops, often at its first step in the second functional, once it is predicted to gain under 4 meV more in the first or 8 meV in the second, and that gain is counted. One that runs out of steps may have up to 50 meV left. The size correction (after Kumagai and Oba) uses a static permittivity of 18 to 23 by axis.", "The remaining notes are on the crystal's structure and ground state.", "The gap in r²SCAN is typically 20 to 30% too narrow, by our tests."], "caution": "Some of these results are doubtful; see the notes after them.", "values": {"host_band_gap_eV": 4.89, "stable_charges": [4, 3, 2, 1, 0], "further_charges_may_be_stable": true, "transition_levels": [{"charges": "+4/+3", "above_valence_band_eV": 0.45, "below_conduction_band_eV": 4.44}, {"charges": "+3/+2", "above_valence_band_eV": 1.13, "below_conduction_band_eV": 3.76}, {"charges": "+2/+1", "above_valence_band_eV": 1.72, "below_conduction_band_eV": 3.17}, {"charges": "+1/0", "above_valence_band_eV": 3.2, "below_conduction_band_eV": 1.69}], "formation_energy_with_fermi_level_at_valence_band_top_eV": {"+4": -5.06, "+3": -4.61, "+2": -3.48, "+1": -1.76, "0": 1.43}, "formation_energy_with_fermi_level_in_mid_gap_eV": 0.68, "growth_for_these_energies": {"favours_the_defect": "most", "chemical_potentials_from_elements_at_0_K_eV": {"Cr": 0.0, "Ca": -2.16}, "in_equilibrium_with": ["the phases into which the crystal would decompose, in its place", "elemental Cr", "solid CaO from the Materials Project", "solid SrO from the Materials Project", "solid Sr₃Cr₂O₆ from our own calculations"]}, "unpaired_electrons": {"+4": 0, "+3": 1, "+2": 2, "+1": 3, "0": 4}, "capture_of_a_carrier": {"charge_before": 2, "captures": "electron", "zero_phonon_line_eV": 3.17, "relaxation_energy_eV": 1.5, "mean_phonon_energy_meV": 65, "huang_rhys_factor": 23.1, "classical_barrier_to_nonradiative_capture_eV": 0.46, "emission_peak_if_radiative_eV": 1.67, "emission_width_at_300_K_eV": 0.8}}, "structure": {"cell": {"a": 8.044, "c": 5.101}, "sites": [["Sr", "8h", 0.2021, 0.3995, 0], ["Ca", "2a", 0, 0, 0], ["O", "2b", 0, 0, 0.5], ["O", "8h", 0.0952, 0.7102, 0]], "relaxed_in": "r²SCAN", "starting_structure": "a calculated one from the Alexandria database"}, "ground_state": {"method": "r²SCAN", "program": "our DFT code", "energy_above_hull_meV_per_atom": 20, "magnetic_order": "none"}, "notes_on_the_results": {"notes": ["Aligned by the mean electrostatic potential, HSE06's valence-band top lies 0.74 eV below r²SCAN's, and its conduction-band bottom 0.32 eV above r²SCAN's, whose gap is 3.83 eV with the supercell's settings. Unless it is said below, a deep level stays put while those edges move, so its depth changes by that edge's shift.", "At a charge of +4, it has 5 O at 1.70 to 1.82 Å, where Ca had 6 O at 2.45 to 2.55 Å (of which 1 O is now 3.30 Å away), and lies 0.4 Å off the site. At a charge of +3, with one unpaired electron and 88% of the atoms' spin on one Cr, it has 5 O at 1.70 to 1.89 Å, where Ca had 6 O at 2.45 to 2.55 Å (of which 1 O is now 3.32 Å away), and lies 0.4 Å off the site. At a charge of +2, with two unpaired electrons and 95% of the atoms' spin on one Cr, it has 5 O at 1.79 to 2.34 Å, where Ca had 6 O at 2.45 to 2.55 Å (of which 1 O is now 3.20 Å away), and lies 0.3 Å off the site. At a charge of +1, with three unpaired electrons and 97% of the atoms' spin on one Cr, it has 5 O at 1.95 to 2.25 Å, where Ca had 6 O at 2.45 to 2.55 Å (of which 1 O is now 2.98 Å away). At a charge of 0, with four unpaired electrons and 97% of the atoms' spin on one Cr, it has 4 O at 2.17 Å, where Ca had 6 O at 2.45 to 2.55 Å (of which 2 O are now 2.88 Å away).", "These energies put the crystal 20 meV per atom above its competing phases of other formulas, which is within the functional's error, so it is taken as level with them, which narrows the chemical potentials' range or fixes them.", "At a charge of +2 the defect can capture an electron from the conduction-band bottom, which frees 3.17 eV. The atoms then move, by 2.5 amu^½ Å in mass-weighted distance, and give 1.50 eV to phonons, so the emission peaks at 1.67 eV. Of that relaxation, 0.51 eV is the correction for the cell's size, mostly for the ions' polarisation beyond it. The motion and its forces are only those within the cell. By the forces that set off that motion, the phonons' mean energy is 65 meV, and so the Huang–Rhys factor is 23. That makes the band 0.73 eV wide at half its height in the cold, and 0.80 eV at 300 K. The two states' parabolas cross 0.46 eV up, which is the classical barrier to capture without light. Any error in HSE06's gap passes into these energies. Stiff modes rule the phonons' mean energy, so the Huang–Rhys factor is a lower bound. This isn't the light of a transition within Cr's own d or f shells, which wasn't calculated. In our tests in GaN, this method's emission peaks were 0.15 to 0.9 eV too low.", "At a charge of +2 and 0 at least one starting structure didn't settle, or rearranged the whole cell, and is left out. Where Cr has a partly filled d or f shell, its levels are less sure, since r²SCAN misplaces such a shell. No run was made at a negative charge, since the search stops where PBEsol shows no level of the defect's own for more electrons, so such a state isn't ruled out.", "O₂ is taken as no richer than at 1000 K and 1 bar, and all else is at 0 K. With the Fermi level less than 1.76 eV above the valence-band top its energy is below zero, so it would form until it had pushed the Fermi level back.", "The size correction reaches 2.3 eV, so the energy at a charge of +4 is less sure. The level (+4/+3) lies inside r²SCAN's own valence band, and would leave the gap if it moved with that edge to HSE06's. By this method, the last hole at a charge of +4 is bound hardly more deeply, if at all, than one that traps itself in the perfect crystal, which gains 0.42 eV with its self-interaction avoided. So it may belong or pass to the host, and that charge may not be stable. Only the nearest neighbours are listed, so longer bonds may be left out. HSE06 often makes so wide a gap too narrow, by a few tenths of an eV or, in the widest, by over 2 eV, so levels may lie further from one edge or both than is given, and one just inside the true gap may be missed. The edges' error also passes into the formation energies of charged states, and of those with a shallow or localised carrier."]}, "run_times": {"this_property": ["Our DFT code, r²SCAN single point (10 atoms, 48 k-points): 6 s on 4 vCPUs (AMD EPYC).", "Our DFT code, HSE06 single point with band energies (10 atoms, 45 k-points, bands at 2 k-points): 27 s on 16 vCPUs (AMD EPYC).", "Our DFT code, r²SCAN single point with band energies (10 atoms, 6×6×6 k-mesh, bands at 4 k-points): 10 s on 4 vCPUs (AMD EPYC).", "Our DFT code, r²SCAN DFPT Γ-point phonons, permittivity and Born charges with their ground state (10 atoms, 48 k-points, further k-points of its own for the field's response): 15 s on 16 vCPUs (AMD EPYC).", "pydefect, finite-size charge corrections, 26 runs: 2 to 4 s each on 4 vCPUs (AMD EPYC), summing to 65 s.", "Its runs, timed or not, include those on the perfect crystal, and any on an element, but not those behind its hull of competing phases."]}}